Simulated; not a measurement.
{"subject": "Segregation of Sn to the coincidence interface of Rh(111) with Ti-terminated TiN(111)", "series": ["Guests at the coincidence interface of Rh(111) with Ti-terminated TiN(111), in which the guest changes", "Sn at the interfaces of Rh (fcc), in which the other material or the faces that meet changes"], "method": "Plane-wave PAW r²SCAN, at a cutoff of 510 eV, with no spin–orbit coupling, zero-point energy or entropy. The periodic cell has 187 sites and one guest for every 1.00 nm² of the interface, 10.7 Å from its images. Its size is fixed, and its second interface, whose atoms are held, is 13.2 Å away across the Rh. The learned potential PET-MAD proposed forms at the interface from 27 starts. r²SCAN relaxed 7 of those forms, mostly the likeliest to be lowest. The perfect crystal, in a cell of 108 sites, was searched likewise. The starts had the guest both on sites and in holes, and an atom that it replaces goes to the perfect crystal. A guest beside a vacancy wasn't tried, and a large one may lie lower there. Nor was it tried on the sites of the TiN or inside that, where it may lie lower. Relaxations ran to 0.015 eV/Å, looser than the program's default, on 4 k-points with a Gaussian smearing of 0.25 eV. Each energy is a single point on 25 k-points, at a smearing of 0.15 eV, with a search for lower electronic states, extrapolated to no smearing. In those the program solves a few k-points and interpolates to the rest, which isn't its default, and the search's trials take a coarser mesh. The other cells' meshes are about as dense. The other methods are such single points on r²SCAN's lowest structures, scaled to their own volume of Rh: PBEsol (480 eV, lengths × 0.9943) and RPBE (480 eV, lengths × 1.0142). Neighbours are an element's atoms up to 1.25 times as far as its nearest. A segregation energy is a form's energy less that of the guest's lowest form in the perfect crystal, so a negative one means that the interface binds it. Whether the guest would dissolve or precipitate isn't tested.", "known_errors": "In our tests on 6 cases at interfaces, twice the area moved the lowest segregation energy by 0.04 eV on average (8% of the mean size, and at most 0.11 eV), and the change in the work of separation by 0.07 eV on average (8% of the mean size, and at most 0.18 eV). Harder searches on other potentials found a form over 0.05 eV lower, in the bulk or at the interface, in none of 20 random cases, and on the faces in 4 of 20. None of those tests had a compound wire or SiO2. ", "lab_check": "Too few measurements could be compared to pass or fail our segregation energies at interfaces. Against the only one, a loosely measured enthalpy at Al's interface with Al₂O₃, r²SCAN bound the guest too weakly, by 57% of the measured size.", "clean_interface": {"method": "r²SCAN", "surface_cells_of_wire_and_partner": [16, 13], "angle_between_their_shortest_lattice_vectors_deg": 13.9, "wire_strain_percent": 0, "partner_principal_strains_percent": [-0.4, -0.4], "wire_thickness_A": 13.2, "partner_thickness_A": 9.4, "wire_atoms_in_a_full_layer": 16, "wire_atoms_added_at_the_interface": 0, "wires_outer_layers": [{"atoms": 16, "spacing_from_the_partners_first_layer_A": 2.15}], "pairs_across_the_interface": {"Rh-N": {"shortest_A": 3.32}, "Rh-Ti": {"shortest_A": 2.34, "within_3.62_A": {"pairs_per_nm2": 54.0, "mean_A": 2.91}}}, "work_of_separation_J_m2": 5.56, "work_of_parting_one_layer_within_the_wire_J_m2": 3.4, "found_by": "learned potentials' searches over translations and the number of the wire's atoms, with the lowest forms relaxed in r²SCAN. The orientation and termination were chosen, and the interface was kept sharp."}, "in_the_perfect_crystal": [{"form": "in place of Rh", "r²SCAN": {"site_without_the_guest": {"neighbours": "12 Rh at a mean 2.69 Å", "Voronoi_volume_A3": 13.7}, "guest_to_neighbours_A": {"Rh": [2.73, 2.73, 2.73, 2.73, 2.73, 2.73, 2.73, 2.73, 2.73, 2.73, 2.73, 2.73]}, "guest_Voronoi_volume_A3": 14.4, "largest_move_of_the_host_A": 0.04, "guest_Bader_charge_e": 0.91, "guest_Hirshfeld_moment_muB": 0.0}, "PBEsol": {"guest_Hirshfeld_moment_muB": 0.0}, "RPBE": {"guest_Hirshfeld_moment_muB": 0.0}}], "at_the_interface": [{"form": "in place of Rh, 3.3 Å from the plane", "such_places_per_nm2": 3.0, "r²SCAN": {"site_without_the_guest": {"neighbours": "12 Rh at a mean 2.71 Å", "Voronoi_volume_A3": 14.0}, "guest_to_neighbours_A": {"Rh": [2.71, 2.72, 2.73, 2.73, 2.77, 2.77, 2.77, 2.77, 2.77, 2.78, 2.8, 2.82]}, "guest_Voronoi_volume_A3": 14.9, "largest_move_of_the_host_A": 0.11, "guest_Bader_charge_e": 0.81, "guest_Hirshfeld_moment_muB": 0.0, "segregation_energy_eV": -0.2}, "PBEsol": {"guest_Hirshfeld_moment_muB": 0.0}, "RPBE": {"guest_Hirshfeld_moment_muB": 0.0}}, {"form": "in place of Rh, 3.3 Å from the plane", "such_places_per_nm2": 3.0, "r²SCAN": {"site_without_the_guest": {"neighbours": "12 Rh at a mean 2.71 Å", "Voronoi_volume_A3": 14.0}, "guest_to_neighbours_A": {"Rh": [2.71, 2.72, 2.72, 2.74, 2.75, 2.75, 2.77, 2.77, 2.78, 2.79, 2.8, 2.81]}, "guest_Voronoi_volume_A3": 14.8, "largest_move_of_the_host_A": 0.09, "guest_Bader_charge_e": 0.83, "guest_Hirshfeld_moment_muB": 0.0, "segregation_energy_eV": -0.19}}, {"form": "in place of Rh, 3.3 Å from the plane", "such_places_per_nm2": 3.0, "r²SCAN": {"site_without_the_guest": {"neighbours": "12 Rh at a mean 2.70 Å", "Voronoi_volume_A3": 13.9}, "guest_to_neighbours_A": {"Rh": [2.7, 2.72, 2.72, 2.73, 2.74, 2.75, 2.75, 2.75, 2.77, 2.78, 2.79, 2.82]}, "guest_Voronoi_volume_A3": 14.7, "largest_move_of_the_host_A": 0.08, "guest_Bader_charge_e": 0.84, "guest_Hirshfeld_moment_muB": 0.0, "segregation_energy_eV": -0.16}}, {"form": "in place of Rh, 3.4 Å from the plane", "such_places_per_nm2": 3.0, "r²SCAN": {"site_without_the_guest": {"neighbours": "12 Rh at a mean 2.70 Å", "Voronoi_volume_A3": 13.9}, "guest_to_neighbours_A": {"Rh": [2.69, 2.69, 2.72, 2.72, 2.73, 2.75, 2.75, 2.76, 2.77, 2.77, 2.79, 2.85]}, "guest_Voronoi_volume_A3": 14.7, "largest_move_of_the_host_A": 0.11, "guest_Bader_charge_e": 0.84, "guest_Hirshfeld_moment_muB": 0.0, "segregation_energy_eV": -0.07}}, {"form": "in place of Rh, 3.3 Å from the plane", "such_places_per_nm2": 3.0, "r²SCAN": {"site_without_the_guest": {"neighbours": "12 Rh at a mean 2.70 Å", "Voronoi_volume_A3": 13.9}, "guest_to_neighbours_A": {"Rh": [2.72, 2.72, 2.73, 2.73, 2.74, 2.74, 2.74, 2.76, 2.76, 2.77, 2.78, 2.8]}, "guest_Voronoi_volume_A3": 14.7, "largest_move_of_the_host_A": 0.15, "guest_Bader_charge_e": 0.84, "guest_Hirshfeld_moment_muB": 0.0, "segregation_energy_eV": -0.05}}, {"form": "in place of Rh, 3.4 Å from the plane (the tightest site)", "such_places_per_nm2": 1.0, "r²SCAN": {"site_without_the_guest": {"neighbours": "12 Rh at a mean 2.68 Å", "Voronoi_volume_A3": 13.7}, "guest_to_neighbours_A": {"Rh": [2.7, 2.71, 2.71, 2.73, 2.73, 2.73, 2.73, 2.73, 2.73, 2.76, 2.76, 2.76]}, "guest_Voronoi_volume_A3": 14.4, "largest_move_of_the_host_A": 0.07, "guest_Bader_charge_e": 0.85, "guest_Hirshfeld_moment_muB": 0.0, "segregation_energy_eV": 0.11}}, {"form": "in place of Rh, 1.1 Å from the plane (the roomiest site)", "such_places_per_nm2": 3.0, "r²SCAN": {"site_without_the_guest": {"neighbours": "2 Ti at a mean 2.62 Å, 9 Rh at a mean 2.71 Å and 2 N at a mean 3.71 Å", "Voronoi_volume_A3": 14.2}, "guest_to_neighbours_A": {"Rh": [2.63, 2.66, 2.69, 2.69, 2.7, 2.72, 2.74, 2.78, 2.86], "Ti": [2.75, 2.96, 3.31], "N": [3.56, 4.2, 4.41]}, "guest_Voronoi_volume_A3": 15.0, "largest_move_of_the_host_A": 0.11, "guest_Bader_charge_e": 0.38, "guest_Hirshfeld_moment_muB": 0.0, "segregation_energy_eV": 0.64}}], "lowest_form": {"segregation_energy_eV": {"r²SCAN": -0.2, "PBEsol": -0.22, "RPBE": -0.22}, "agreement": "The methods agree on the sign. In r²SCAN, PBEsol and RPBE the interface binds the guest. They span 0.02 eV, or 9% of the largest."}, "cohesion": {"method": "The cell is parted between its two materials by 13 Å of vacuum, with a dipole correction, and relaxed. The change in the work of separation is the guest's energy on the faces less that in its lowest form at the interface (Rice and Wang's measure), so a positive one strengthens it and a negative one embrittles it. This is ideal brittle parting, with no plasticity, and it matters only as far as the guest gathers there. r²SCAN relaxed 5 of the potential's forms on the faces. The two materials stay joined at the cell's second interface.", "lab_check": "This sort missed its lab check, of the sign of a guest's effect on adhesion. With the guest in the lowest form that counted on either face, r²SCAN (in some cases r²SCAN+rVV10) had the right sign in 12 of 13 cases where it lowers a measured adhesion, and in 6 of 11 where it raises one (3 of 11 before we found values on oxides' faces unsound, and stopped counting them). With the guest kept on the wire's face those were 9 of 13 and 9 of 11. Most of the measurements are loose, and a bare face can be far more reactive than a real one.", "doubts": ["Some of these results are doubtful; see the notes after them."], "with_the_guest_on_the_face_of_the_wire": {"form": "in place of Rh, 0.3 Å beyond the outermost plane of the face of Rh", "r²SCAN": {"site_without_the_guest": {"neighbours": "9 Rh at a mean 2.68 Å"}, "guest_off_that_site_A": 0.34, "guest_to_neighbours_A": {"Rh": [2.76, 2.76, 2.76, 2.76, 2.76, 2.76, 2.92, 2.92, 2.92]}, "largest_move_of_the_host_A": 0.06, "guest_Bader_charge_e": 0.61, "guest_Hirshfeld_moment_muB": 0.0, "change_in_work_function_eV": -0.07, "segregation_energy_eV": -1.44}, "PBEsol": {"guest_Hirshfeld_moment_muB": 0.0}, "RPBE": {"guest_Hirshfeld_moment_muB": 0.0}, "change_in_work_of_separation_eV_per_guest": {"r²SCAN": -1.24, "PBEsol": -1.33, "RPBE": -1.08}}, "with_the_guest_on_the_face_of_the_other_material": {"form": "added, 2.2 Å beyond the outermost plane of the face of TiN", "r²SCAN": {"guest_to_neighbours_A": {"Ti": [2.84, 2.85, 2.85], "N": [3.81, 3.81, 3.81]}, "largest_move_of_the_host_A": 0.03, "guest_Bader_charge_e": -0.82, "guest_Hirshfeld_moment_muB": 0.28, "change_in_work_function_eV": 0.14}, "PBEsol": {"guest_Hirshfeld_moment_muB": 0.04}, "RPBE": {"guest_Hirshfeld_moment_muB": 0.11}}, "notes_on_the_results": {"doubts": ["In r²SCAN, PBEsol and RPBE, on the faces, the cell without the guest is magnetic, and the guest can change its moments.", "The clean Rh parts more easily within itself, so this isn't where the joint would break, and its own atoms may also gain by staying on the other face."]}}, "structure": {"about": "The lowest form at the interface, relaxed in r²SCAN, in Å, from the guest outwards. The interface is normal to z.", "cell": [[10.749, 0.0, 0.0], [-5.375, 9.309, 0.0], [5.375, -3.103, 22.64]], "atoms": "Sn 0.00 0.00 0.00; Rh -2.71 0.02 -0.10; Rh 1.34 -2.37 -0.06; Rh 1.33 2.38 -0.06; Rh 2.73 0.03 -0.06; Rh -1.38 -2.40 -0.09; Rh -0.01 -1.55 -2.29; Rh -0.02 1.55 2.30; Rh -1.39 2.40 -0.06; Rh -1.33 -0.89 2.26; Rh 1.34 0.80 -2.30; Rh -1.36 0.80 -2.30; Rh 1.41 -0.77 2.31; Rh -2.63 1.52 2.21; Rh 2.64 1.57 2.24; Rh 2.66 -1.52 -2.27; Rh -2.69 -1.54 -2.28; Rh -0.04 -3.16 2.21; Rh -0.02 3.12 -2.27; Rh -3.96 -0.81 2.08; Rh 4.00 -2.28 -0.10; Rh 2.68 -3.03 2.21; Rh 1.23 3.89 2.19; Ti 1.32 0.81 4.37; Ti -1.58 0.14 4.35; Rh -4.02 2.35 -0.07; Rh -4.04 -2.32 -0.13; Rh 1.31 -3.87 -2.27; Rh 4.08 -0.69 2.19; Rh 2.67 3.10 -2.27; Rh 4.02 0.80 -2.27; Rh -2.76 -3.17 2.09; Rh -1.36 -3.88 -2.28; Rh -4.03 0.81 -2.28; Rh 1.34 -0.76 -4.46; Rh -1.35 -0.77 -4.46; Rh -2.71 3.13 -2.28; Rh -0.02 1.57 -4.47; Rh -1.39 3.95 2.21; Ti 0.50 -2.03 4.35; Ti -0.73 2.93 4.34; Rh 2.65 -4.63 -0.07; Rh 2.66 4.63 -0.09; Rh -5.35 0.04 -0.09; Rh -0.01 -3.11 -4.48; Rh 2.68 1.59 -4.48; Rh -2.71 1.58 -4.48; N 0.06 -0.36 5.52; Ti -2.34 -2.70 4.34; Ti 3.36 -1.37 4.34; Rh -5.30 1.54 2.20; Rh 4.00 -3.85 -2.27; Rh 5.36 -1.52 -2.28; Rh -4.04 3.89 2.22; Rh 4.02 -0.74 -4.45; Rh 2.67 -3.08 -4.46; Rh -2.70 -3.09 -4.44; Rh -4.04 -0.75 -4.44; Rh 1.31 3.89 -4.45; Rh -1.38 3.90 -4.46; Ti 2.19 3.68 4.33; Ti -3.67 2.27 4.33; N 0.94 2.49 5.51; N -2.00 1.79 5.54; Ti 4.18 1.54 4.32; N 2.97 0.31 5.51; N -2.85 -1.06 5.48; N -0.74 -3.24 5.53; N 2.13 -2.55 5.53; Rh 5.35 -3.02 2.06; Ti -0.30 -4.90 4.33; Ti 2.55 -4.24 4.34; Rh -5.39 3.11 -2.26; Rh 0.00 0.01 -6.65; Ti -0.33 1.30 6.74; Ti -1.17 -1.56 6.72; Ti 1.72 -0.87 6.73; Rh 5.32 -4.62 -0.09; Rh -6.72 2.33 -0.06; Rh -5.39 4.64 -0.07; Rh -2.67 0.00 -6.64; Rh -1.34 -2.33 -6.63; Rh 2.67 0.05 -6.65; Rh 1.34 -2.29 -6.66; Rh 1.30 2.34 -6.65; Rh -5.39 1.59 -4.46; Rh -4.05 3.90 -4.47; Rh -1.36 2.33 -6.67; N 3.83 3.20 5.53; N -4.90 1.06 5.52; Ti -3.24 0.58 6.71; Ti 2.57 2.00 6.73; Ti 6.20 -0.58 4.33; Rh 5.35 -3.08 -4.45; N 5.03 -1.85 5.47; Ti 0.90 -3.73 6.72; Ti 5.46 -3.57 4.33; N 1.32 -5.40 5.55; Ti -2.40 3.45 6.72; Rh 6.70 -3.87 -2.28; Rh -4.05 -2.30 -6.59; Rh 4.01 -2.26 -6.63; Rh -6.78 3.83 2.20; Rh -0.06 4.68 -6.62; N 1.32 0.81 7.97; N -1.58 0.11 7.96; Rh -4.03 2.35 -6.67; Ti 4.62 -0.15 6.71; N 0.48 -2.05 7.97; Ti 3.79 -3.02 6.71; N 4.21 -4.69 5.52; Rh -5.38 0.06 -6.63; N -0.74 2.97 7.97; Rh -2.71 4.70 -6.67; N 3.38 -1.35 7.96; N -2.40 -2.77 7.95; Ti -5.29 2.72 6.72; Rh -6.74 3.90 -4.46; Rh -1.33 0.73 -8.92; N -3.64 2.25 7.98; Rh 0.00 -1.59 -8.92; Rh 1.32 0.81 -8.94; N 4.22 1.52 7.97; Ti 0.07 -0.38 9.20; Rh -2.69 -1.61 -8.79; N 2.56 -4.20 7.98; N -0.33 -4.92 7.98; Rh 2.72 -1.45 -8.92; Rh -0.09 3.15 -8.92; Ti 0.92 2.49 9.20; Ti -1.98 1.77 9.22; Ti 2.97 0.32 9.20; Ti -2.82 -1.10 9.21; Ti 6.69 -2.29 6.68; Rh -5.40 4.67 -6.66; Rh -3.95 0.81 -8.90; Rh -6.76 2.36 -6.66; Ti 2.14 -2.53 9.22; Ti -0.76 -3.25 9.22; N 7.14 -3.95 5.48; Rh -2.71 3.17 -8.95; N 6.28 -0.62 7.95; N 5.46 -3.49 7.95; Ti 5.88 -5.16 6.71; Rh -5.33 -1.46 -8.79; Ti 3.81 3.18 9.22; N -0.32 1.31 10.42; N -1.18 -1.58 10.40; Rh -1.42 5.55 -8.90; N 1.71 -0.87 10.42; Ti 5.04 -1.83 9.21; Ti 1.32 -5.40 9.25; Rh -5.36 3.12 -8.95; N -3.21 0.56 10.41; N 2.58 1.98 10.42; Ti 5.88 1.04 9.22; Ti 0.08 -0.35 -11.05; N 0.87 -3.74 10.45; Ti 4.22 -4.67 9.22; Rh -6.69 0.86 -8.92; Rh -4.09 5.44 -8.95; Ti 0.94 2.45 -11.05; Ti -2.00 1.80 -11.04; N 4.64 -0.17 10.40; Ti 2.94 0.31 -11.05; Ti -2.83 -1.01 -11.04; Rh -8.12 4.66 -6.63; N 3.80 -2.99 10.41; Ti 2.12 -2.56 -11.04; Ti 8.77 -4.44 6.71; N -5.26 2.69 10.45; Ti -1.14 4.59 -11.04; Ti -4.93 1.05 -11.04; Ti 7.12 -3.96 9.21; N 7.53 -5.64 7.96; N 2.98 -5.84 10.45; Ti -4.05 3.91 -11.06; Rh -6.79 5.37 -8.90; Rh -8.17 3.14 -8.92; N 6.70 -2.30 10.38; Ti -5.78 -1.88 -11.04; N 5.88 -5.14 10.40; Ti -6.91 3.18 -11.04; Ti -6.10 6.10 -11.04; Rh -9.52 5.49 -8.79; N 8.75 -4.46 10.41; Ti -8.93 5.31 -11.04"}, "run_times": ["relaxations with the learned potential PET-MAD, which propose the guest's sites, 3 runs (108 to 187 atoms): 95 to 202 s each on 16 vCPUs (AMD EPYC, Intel Xeon).", "r²SCAN relaxation, 4 runs (108 to 109 atoms): 135 to 445 s each on 8 vCPUs (AMD EPYC, Intel Xeon).", "r²SCAN single point, with a search for lower electronic states, in the DFT code, 3 runs (108 to 187 atoms): 35 to 129 s each on one H200.", "r²SCAN single point, with a search for lower electronic states, in the DFT code, 7 runs (108 to 187 atoms): 384 to 2,047 s each on 16 vCPUs (AMD EPYC, Intel Xeon).", "PBEsol stresses of the perfect crystal, for its lattice, in the DFT code (1 atoms): 6 s on 16 vCPUs (AMD EPYC).", "PBEsol single point, with a search for lower electronic states, in the DFT code, 2 runs (108 to 187 atoms): 341 to 921 s each on 16 vCPUs (AMD EPYC, Intel Xeon).", "PBEsol single point, with a search for lower electronic states, in the DFT code, 4 runs (108 to 188 atoms): 25 to 129 s each on one H100.", "RPBE stresses of the perfect crystal, for its lattice, in the DFT code (1 atoms): 5 s on 16 vCPUs (AMD EPYC).", "RPBE single point, with a search for lower electronic states, in the DFT code, 2 runs (108 to 187 atoms): 359 to 669 s each on 16 vCPUs (Intel Xeon).", "RPBE single point, with a search for lower electronic states, in the DFT code, 2 runs (108 to 187 atoms): 24 to 74 s each on one H200.", "r²SCAN relaxation (187 atoms): 13 s on one H200.", "r²SCAN relaxation, 8 runs (187 atoms): 169 to 458 s each on 16 vCPUs (AMD EPYC, AMD EPYC 9755, Intel Xeon).", "r²SCAN single point, with a search for lower electronic states, in the DFT code, in which at least one calculation stopped for want of memory: 94 s on 16 vCPUs (Intel Xeon).", "r²SCAN single point, with a search for lower electronic states, in the DFT code (187 atoms): 2,038 s on 32 vCPUs (AMD EPYC).", "PBEsol single point, with a search for lower electronic states, in the DFT code, 2 runs (187 atoms): 68 to 77 s each on one H200.", "r²SCAN relaxation, 7 runs (187 to 188 atoms): 49 to 65 s each on one H100.", "r²SCAN relaxation, in which at least one calculation stopped for want of memory, 4 runs: 702 to 874 s each on 16 vCPUs (AMD EPYC, Intel Xeon).", "r²SCAN single point, with a search for lower electronic states, in the DFT code, 3 runs (187 to 188 atoms): 89 to 124 s each on one H100.", "RPBE single point, with a search for lower electronic states, in the DFT code, 4 runs (187 to 188 atoms): 54 to 158 s each on one H100."]}